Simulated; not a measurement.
{"formula": "Cu2MgMnS4", "space_group": "I-42m", "property": "optical response and colour of a metal", "method": {"name": "r²SCAN", "program": "dft", "known_error": "In our tests on 21 metals, its reflectance near 633 nm missed the measured one by 4 percentage points in the median, but by 19 to 28 in copper, TiN and AuAl₂, and in an earlier test by 38 in VN."}, "notes": ["The spectrum is that of independent particles, without local fields or spin–orbit coupling. The free electrons' damping isn't calculated, but taken as 0.1 eV. The transitions between bands are smeared by 0.1 eV, and their lifetimes, which would smooth peaks and dips, are left out.", "A reflectance is a flat surface's at normal incidence, and the colour is that of its mirror reflection in daylight. They and ε are means over polarisations. The film is free-standing and has that mean ε, and the sunlight is AM1.5G. The sphere is far smaller than the wavelength, and a value for a range is a mean over photon energy. The dip is the lowest clear local minimum from 390 to 750 nm, and its place is only rough.", "r²SCAN puts the filled d bands of Cu too high, so any transitions from them begin too low, in a true metal by some tenths of an eV. These are the figures of the magnetic order that is given, and can change much with that order. The plasma energy and colour can be far off if the moments are false.", "The lowest plasmon is taken as the first energy at which ε₁ rises through zero with an ε₂ under 2, or under 5 if that zero is sharp. The strongest peak of energy loss can lie far higher.", "The remaining notes are on the crystal's structure and ground state.", "Without a U, r²SCAN can turn an insulating sulfide or selenide with moments into a metal, as r²SCAN did GaV₄S₈ in our tests, though most such metals had no gap in HSE06 either.", "r²SCAN can give a metal moments that are too large, or that the real one lacks, and can choose the wrong order."], "caution": "The crystal's structure or ground state is in some doubt; see the notes after the results.", "values": {"unscreened_plasma_energy_of_free_electrons_eV": 2.02, "least_unscreened_plasma_energy_over_polarisations_eV": 1.91, "polarisation_of_plasmon_and_onset": "along c", "lowest_plasmon_eV": 1.63, "interband_onset_eV": null, "width_of_clear_window_above_plasmon_eV": 0.0, "reflectance_percent": {"450 nm": 22, "550 nm": 11, "633 nm": 5, "650 nm": 4}, "permittivity_at_633_nm": {"ε1": 2.2, "ε2": 0.86}, "dip_in_reflectance": {"wavelength_nm": 660, "reflectance_percent": 4}, "interband_ε2": {"0.5 eV": 45, "0.75 eV": 20, "1 eV": 6.8, "1.25 eV": 2.9, "1.5 eV": 1.6, "2 eV": 0.81, "3 eV": 4.1, "5 eV": 2.7}, "colour_CIELAB": {"L*": 40, "a*": -3, "b*": -22, "C*": 22}, "sunlight_absorbed_by_an_opaque_piece_percent": 63, "daylight_through_a_10_nm_film_percent": 87, "width_of_hyperbolic_range_eV": 0.0, "absorption_of_a_small_sphere_in_water_um2_per_um3": {"400 to 700 nm": 7.5, "700 to 1350 nm": 27}, "mean_interband_ε2_from_800_to_2500_nm": 13}, "structure": {"cell": {"a": 5.401, "c": 10.584}, "sites": [["Cu", "4d", 0, 0.5, 0.25], ["Mg", "2a", 0, 0, 0], ["Mn", "2b", 0, 0, 0.5], ["S", "8i", 0.2377, 0.2377, 0.3672]], "relaxed_in": "r²SCAN", "starting_structure": "a calculated one from the Alexandria database"}, "ground_state": {"method": "r²SCAN", "program": "dft", "energy_above_hull_meV_per_atom": 58, "magnetic_order": "ferrimagnetic"}, "notes_on_the_results": {"notes": ["The free electrons' plasma energy is 2.02 eV (1.9 across c and 2.2 along c). The plasmon is given for light polarised along c, where the crystal conducts best. With the transitions between bands, the lowest plasmon lies at 1.63 eV, where that polarisation's ε₁ rises through zero and ε₂, with the free electrons' part, is 1.5. By axis, the lowest plasmons are: 1.68 eV across c and 1.63 eV along c.", "Up to 8 eV, the mean ε₂ of the transitions between bands has a local peak of 5.1 at 3.4 eV. For light polarised along c, the ε₂ of the transitions between bands is already over 1 at 0.3 eV, the lowest energy that is looked at, so no onset is given. But it falls under 1 higher up. Counting only energies below 5 eV, it stays there longest from 1.81 eV, and that stretch ends at 2.38 eV. It is over 1 at the plasmon, so no clear window, in which it would stay under 1, opens there.", "Between 0.5 and 5 eV, a small sphere of it in water absorbs with its most prominent peak at 1.41 eV, where its cross-section for each volume is 62 μm² per μm³ and ε is −3.1 + 2.2i for the polarisation that absorbs most. The sphere's plasmon needs ε₁ near −3.5 and a small ε₂.", "The remaining notes are on the crystal's structure and ground state.", "The Mn ions lie on a symmetry axis and, by a rough count from the net moment, may have their d level partly filled. Uniform strains that split it led to no clearly lower state, but no run started from a Jahn–Teller distortion that alternates from ion to ion. So r²SCAN could have missed a gap that needs such a distortion, or an order of the orbitals or charges."]}, "run_times": {"this_property": ["r²SCAN single point with independent-particle optics (8 atoms, 600 k-points, 96 bands, k·p interpolation between the k-points, spin-polarised): 2.6 min on 4 vCPUs (AMD EPYC)."]}}